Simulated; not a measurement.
{"formula": "TiGeSb", "space_group": "P4/nmm", "property": "optical response and colour of a metal", "method": {"name": "r²SCAN", "program": "dft", "known_error": "In our tests on 21 metals, its reflectance near 633 nm missed the measured one by 4 percentage points in the median, but by 19 to 28 in copper, TiN and AuAl₂, and in an earlier test by 38 in VN."}, "notes": ["The spectrum is that of independent particles, without local fields or spin–orbit coupling. The free electrons' damping isn't calculated, but taken as 0.1 eV. The transitions between bands are smeared by 0.1 eV, and their lifetimes, which would smooth peaks and dips, are left out.", "A reflectance is a flat surface's at normal incidence, and the colour is that of its mirror reflection in daylight. They and ε are means over polarisations. The film is free-standing and has that mean ε, and the sunlight is AM1.5G. The sphere is far smaller than the wavelength, and a value for a range is a mean over photon energy.", "The lowest plasmon is taken as the first energy at which ε₁ rises through zero with an ε₂ under 2, or under 5 if that zero is sharp. The strongest peak of energy loss can lie far higher. Over 8 eV ε₁ often grazes zero, so the plasmon can be many eV wide, and another zero could have counted. Its energy hasn't been tested against measurement."], "structure": {"origin_choice": 2, "cell": {"a": 3.7, "c": 8.247}, "sites": [["Ti", "2c", 0.25, 0.25, 0.247], ["Ge", "2a", 0.75, 0.25, 0], ["Sb", "2c", 0.25, 0.25, 0.6161]], "relaxed_in": "r²SCAN", "starting_structure": "a measured one from the Crystallography Open Database"}, "values": {"unscreened_plasma_energy_of_free_electrons_eV": 4.06, "least_unscreened_plasma_energy_over_polarisations_eV": 2.34, "polarisation_of_plasmon_and_onset": "across c", "lowest_plasmon_eV": 17.79, "interband_onset_eV": null, "reflectance_percent": {"450 nm": 55, "550 nm": 54, "633 nm": 52, "650 nm": 51}, "permittivity_at_633_nm": {"ε1": 22, "ε2": 24}, "interband_ε2": {"0.5 eV": 18, "0.75 eV": 18, "1 eV": 16, "1.25 eV": 15, "1.5 eV": 16, "2 eV": 25, "3 eV": 28, "5 eV": 13}, "colour_CIELAB": {"L*": 78, "a*": 0, "b*": -1, "C*": 1}, "sunlight_absorbed_by_an_opaque_piece_percent": 48, "daylight_through_a_10_nm_film_percent": 15, "width_of_hyperbolic_range_eV": 0.0, "absorption_of_a_small_sphere_in_water_um2_per_um3": {"400 to 700 nm": 7.3, "700 to 1350 nm": 4.2}, "mean_interband_ε2_from_800_to_2500_nm": 16}, "ground_state": {"method": "r²SCAN", "program": "dft", "energy_above_hull_meV_per_atom": 0, "magnetic_order": "none"}, "notes_on_the_results": {"notes": ["The free electrons' plasma energy is 4.06 eV (4.7 across c and 2.3 along c). The plasmon is given for light polarised across c, where the crystal conducts best. That polarisation's ε₁ first rises through zero at 0.94 eV, but with an ε₂ of 18 that is too damped to count as a plasmon. The lowest zero that is sharp, or has little loss, is the plasmon at 17.79 eV.", "Up to 8 eV, the mean ε₂ of the transitions between bands has a local peak of 28 at 2.9 eV. For light polarised across c, the ε₂ of the transitions between bands is already over 1 at 0.3 eV, the lowest energy that is looked at, so no onset is given. A clear window, in which it stays under 1 just above the plasmon, is looked for only where the plasmon lies under 5 eV.", "At 633 nm, depending on the polarisation, it reflects 51% across c and 54% along c, a contrast of 3 points.", "The absorption of a small sphere of it in water has no strong, clear peak between 0.5 and 5 eV, but rises to 39 μm² per μm³ by 5 eV. The sphere's plasmon needs ε₁ near −3.5 and a small ε₂.", "From 0.38 eV to 0.93 eV, ε₁ is negative for one polarisation and positive for another, and that is the widest of several such stretches. But to count as hyperbolic it has to be larger in size than ε₂ in both, and no such range is 0.05 eV wide. Within that stretch it comes nearest at 0.70 eV, where ε is −17 + 24i across c and 16 + 23i along c."]}, "run_times": {"this_property": ["r²SCAN single point with independent-particle optics (6 atoms, 576 k-points, 44 empty bands): 3.0 min on 4 vCPUs (AMD EPYC)."]}}